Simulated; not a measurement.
{"formula": "CoPd2Ag", "space_group": "R3m", "property": "band gap", "method": {"name": "HSE06, without phonons or spin–orbit coupling", "program": "dft", "known_error": "In our tests HSE06 closed several narrow gaps, of up to 0.3 eV, and an optical one of 0.75 eV. A zero can also be false where the real crystal has a lower symmetry."}, "notes": ["The remaining notes are on the crystal's structure and ground state.", "r²SCAN puts the magnetic metals Cr, Fe and Co too low in energy beside many of their compounds, so one that has been made can seem unstable, most of all where that element is among its competing phases.", "r²SCAN can give a metal moments that are too large, or that the real one lacks, and can choose the wrong order."], "structure": {"cell": {"a": 2.754, "c": 26.816}, "sites": [["Co", "3a", 0, 0, 0], ["Pd", "3a", 0, 0, 0.4103], ["Pd", "3a", 0, 0, 0.5897], ["Ag", "3a", 0, 0, 0.1668]], "relaxed_in": "r²SCAN", "starting_structure": "a calculated one from the Alexandria database"}, "values": {"band_gap_eV": 0.0}, "ground_state": {"method": "r²SCAN", "program": "dft", "energy_above_hull_meV_per_atom": 83, "band_gap_eV": 0.0, "magnetic_order": "ferromagnetic"}, "notes_on_the_results": {"notes": ["Neither spin has a gap at the Fermi level in HSE06.", "HSE06's result is from a start with a U on the d or f orbitals (but none in the result), which ends 64 meV per atom below the usual start, with no atom moved."]}, "run_times": {"this_property": ["HSE06 single point with band energies, 2 runs (4 atoms, 256 k-points, bands at 7 k-points, spin-polarised): 2.4 to 7.0 min each on 16 vCPUs (Intel Xeon).", "HSE06 single point (4 atoms, 256 k-points, spin-polarised): 63 s on 16 vCPUs (Intel Xeon).", "Together these used 2.8 vCPU-hours."]}}